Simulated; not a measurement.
{"formula": "BaCoF4", "space_group": "Cmc2_1", "property": "a calculation that gave no result", "of": "the electronic and static permittivities, Born charges and optical vibrations at Γ", "method": {"name": "the dielectric response, starting from the crystal as relaxed in r²SCAN", "program": "our DFT code", "in_general": "Perturbation theory gives the electronic permittivity and, except in most magnets, the Born charges. Where it can't take the ground state's functional, another stands in. Harmonic vibrations give the ions' part. Against measurements, r²SCAN's electronic permittivity was typically 5% off (HSE06's 2%), at worst 31% high or 66% low, and the top frequency 3%. Across 120 crystals, r²SCAN's static permittivity was typically 4% off below 20, and 21% above. Our DFT code gives the electrons' response and force constants. A repeat uses VASP. Our own scripts take slopes where runs give only forces or Berry phases, impose symmetry and sum rules, find the modes, and apply Gonze and Lee's formulas."}, "notes": ["Its times may leave out other runs that it had begun."], "structure": {"cell": {"a": 4.202, "b": 14.491, "c": 5.845}, "sites": [["Ba", "4a", 0, 0.1452, 0], ["Co", "4a", 0, 0.4115, 0.041], ["F", "4a", 0, 0.0779, 0.5478], ["F", "4a", 0, 0.2998, 0.2411], ["F", "4a", 0, 0.3328, 0.7649], ["F", "4a", 0, 0.4724, 0.3572]], "relaxed_in": "r²SCAN", "starting_structure": "a measured one from the Crystallography Open Database"}, "notes_on_the_results": {"notes": ["The electrons settled in another state."]}, "run_times": {"this_calculation": ["Our DFT code, r²SCAN single point with Berry-phase polarisation (24 atoms, 80 k-points, spin-polarised): 87 s on 16 vCPUs (AMD EPYC)."]}}